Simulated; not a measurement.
{"step": "SiHCl2* → SiHCl* + Cl*", "face": "NiSi₂(111)", "about": "Part of a network of reactions for the thermal atomic layer deposition of NiSi2 on itself. The slab was cut from the crystal at rev-vdW-DF2's lattice (a = 5.437 Å), and is 10.9 Å thick, with its lowest 50% of atoms held and Si outermost. In rev-vdW-DF2 it had the lowest surface energy of 18 endings of 9 low-index faces that aren't polar, each in its smallest cell, at chemical potentials midway between those of the film's equilibria with its two neighbouring solids. In rev-vdW-DF2's tests of this slab with Cl, CO and an adatom, a finer k-mesh than the energies' moved an energy of adsorption by up to 0.02 eV (2.5%), a wider cell (where the site was the same) by 0.009 eV (1.1%), and more held layers by 0.01 eV (1.2%), where the percentages are of those energies' mean size.", "method": "Plane-wave PAW DFT in our DFT code. rev-vdW-DF2 made the structures and vibrations, from starts that learned potentials proposed, and r²SCAN+rVV10, optB88-vdW and RPBE are single points on those structures. optB88-vdW is close kin to rev-vdW-DF2, so their agreement shows little, and RPBE has no dispersion, so it binds large fragments too weakly. A star marks what is adsorbed. Each fragment is alone in its cell on a clean face, where a film that grows is crowded and rough. Energies are electronic, with no zero-point energy unless they say so. The slab is Ni36Si72, with its lowest 54 atoms held, in a cell of 1.15 nm² by 27.5 Å, with a dipole correction. Its k-mesh is 2×2 shifted for structures and 3×3 shifted for energies, which are extrapolated from a Gaussian smearing of 0.2 eV. Each energy had a search for lower electronic states. rev-vdW-DF2's also tested for a magnet, and the other methods have spin only where it found one. Wavenumbers are with the slab held still, so by the reduced mass the stretch of a bond to one of its atoms is too low, by up to about half where that atom is much the lighter. Reactants and products are each at their lowest found, and apart, from runs that aren't among those timed here. Atoms count as bonded within 1.22 times the sum of their covalent radii plus 0.1 Å, and hollows of different stacking aren't told apart.", "search": "The learned potential PET-MAD began 18 scans and 40 guesses with the bonds half made, and refined the lowest, which it also tried at 24 other places. Another learned potential climbed from 32 copies of the lowest tops. DFT tried 2 of the lowest paths, and a lower one may exist. Moves between sites and conformers are taken to be faster than the step. One calculator jumped between all these structures, which is the likely cause of any warning on its trajectory's energy.", "known_errors": ["Against 15 barriers of small molecules on Ru, Rh, Ir and NiAl, derived from measurements (three are those of functionals that match molecular beams, one of them RPBE), the mean absolute error was 0.41 eV (46% of the mean size) in rev-vdW-DF2, 0.50 (55%) in r²SCAN+rVV10, 0.35 (39%) in optB88-vdW and 0.16 (18%) in RPBE. On average rev-vdW-DF2 put the 7 from the gas 0.56 eV (77%) too low, the 5 splittings on the surface 0.29 eV (31%) too low and the 3 recombinations 0.28 eV (22%) too high. In rev-vdW-DF2, 29 differences between them of over 0.2 eV (0.87 on average) were 58% off, and 86% had the right sign. So rev-vdW-DF2 missed our pass mark (0.2 eV and 25%, with differences under 50% off and 85% right in sign). RPBE met it. Trends between faces are barely tested. No measured case had a halogen, a precursor or a large ligand, or was on Mo or a silicide.", "A random 162 steps were searched again on PET-MAD alone, about three times as hard and from another seed. In rev-vdW-DF2 its top was over 0.1 eV lower (about 14% of a typical barrier) in 24, and that much higher in 11. Only 10 of the lower ones were converged saddles that lead to the products, and those were at most 0.5 eV lower.", "As a test of the program alone, VASP made r²SCAN+rVV10 single points on the same structures for 1099 steps of smaller fragments without spin. Its barriers differed from our DFT code's by a mean 0.004 eV (0.6% of their mean size), and by at most 0.03."], "outcome": "The top is a saddle that was converged on DFT's forces, with a negative curvature along its mode. DFT relaxations from its two sides gave the structures before and after it. Those could stop at 0.05 eV/Å, so either may be a shelf and no true minimum.", "top_above_the_reactants_eV": {"rev-vdW-DF2": 0.71, "r²SCAN+rVV10": 0.84, "optB88-vdW": 0.79, "RPBE": 0.85, "range": "0.14 eV, 18% of their mean size (0.13 eV without RPBE)"}, "reaction_energy_eV": {"rev-vdW-DF2": -0.04, "r²SCAN+rVV10": 0.0, "optB88-vdW": -0.02, "RPBE": -0.05, "range": "0.05 eV, of values near zero (0.04 eV without RPBE)", "signs": "too near zero to tell"}, "rates": {"about": "By transition-state theory, at kT/h over the highest in free energy of the top and the two sides, with no tunnelling, diffusion or count of equivalent paths. Where two fragments meet, a constant is per site, and is to be multiplied by both coverages. The adsorbate's atoms vibrate harmonically on a rigid slab, with imaginary modes and those under 50 cm⁻¹ raised to that, which understates the entropy of what is loosely bound.", "°C": [200, 300, 400], "forward": {"rev-vdW-DF2_zero_point_change_to_the_top_eV": -0.02, "rev-vdW-DF2_prefactor_over_the_top_at_300_°C_per_s": "1.8e+12", "log10_rate_constant_per_s": {"rev-vdW-DF2": [4.9, 6.2, 7.1], "r²SCAN+rVV10": [3.5, 5.0, 6.1], "optB88-vdW": [4.0, 5.5, 6.5], "RPBE": [3.4, 5.0, 6.1], "range": [1.5, 1.2, 1.0], "range_without_RPBE": [1.4, 1.2, 1.0]}}, "backward": {"rev-vdW-DF2_zero_point_change_to_the_top_eV": 0.01, "rev-vdW-DF2_prefactor_over_the_top_at_300_°C_per_s": "1.5e+12", "log10_rate_constant_per_s": {"rev-vdW-DF2": [4.2, 5.6, 6.6], "r²SCAN+rVV10": [3.2, 4.8, 5.9], "optB88-vdW": [3.5, 5.0, 6.1], "RPBE": [2.5, 4.2, 5.4], "range": [1.7, 1.4, 1.2], "range_without_RPBE": [1.0, 0.8, 0.7]}}}, "in_rev-vdW-DF2": {"apart": {"SiHCl2*": "Si to 1 Si", "Cl*": "Cl to 1 Si", "SiHCl*": "Si to 1 Ni and 2 Si"}, "along_the_path": {"before": {"eV_against_the_top_on_the_structures_mesh": -0.17, "parting_Cl1–Si2_Å": 2.11, "bonded": "Si to 1 Ni and 2 Si"}, "top": {"eV_against_the_top_on_the_structures_mesh": 0.0, "parting_Cl1–Si2_Å": 2.28, "bonded": "Cl to 1 Si; Si to 1 Ni and 2 Si"}, "after": {"eV_against_the_top_on_the_structures_mesh": -0.52, "parting_Cl1–Si2_Å": 3.61, "bonded": "Cl to 1 Si; Si to 1 Ni and 2 Si"}}, "at_the_top": {"bonds_to_the_slab_Å": {"Cl1–Si(s)": [2.56], "Si2–Ni(s)": [2.31], "Si2–Si(s)": [2.53, 2.81]}, "own_bonds_Å": {"Cl1–Si2": 2.28, "Si2–H3": 1.49, "Si2–Cl4": 2.08}, "bader_charge_e": -0.15, "bader_charges_e": {"Cl1": -0.66, "Si2": 1.85, "H3": -0.61, "Cl4": -0.73}, "work_function_eV": {"clean": 4.74, "with_it": 5.02}, "d_band_centre_of_the_bonded_atoms_when_clean_eV": -2.67, "largest_move_of_a_slab_atom_Å": 0.18, "wavenumbers_cm-1": "78i 51 74 80 124 166 246 300 501 674 754 2108", "structure_Å": "Cl1 0.00 0.00 2.44; Si2 0.80 1.99 1.68; H3 -0.40 2.74 2.18; Cl4 2.39 2.25 2.99; Si(s) -0.77 0.34 0.03; Ni(s) 1.14 1.54 -0.56; Si(s) 1.21 3.89 0.05"}}, "run_times": ["a search for a fragment's poses with the learned potential PET-MAD (112 atoms): 816 s on 16 vCPUs (AMD EPYC).", "a search for a step's saddles with the learned potential PET-MAD (112 atoms): 1,122 s on 16 vCPUs (AMD EPYC).", "rev-vdW-DF2 search for a saddle and its ends in our DFT code, with the learned potential PET-MAD choosing the steps (112 atoms): 836 s on 16 vCPUs (AMD EPYC).", "rev-vdW-DF2 relaxation of a slab in our DFT code (108 atoms): 33 s on 16 vCPUs (AMD EPYC).", "rev-vdW-DF2 single point on a slab in our DFT code, with a search for lower electronic states, 3 runs (108 to 112 atoms): 26 to 380 s each on 16 vCPUs (AMD EPYC).", "r²SCAN+rVV10 single point on a slab in our DFT code, with a search for lower electronic states, 2 runs (108 to 112 atoms): 128 to 193 s each on 16 vCPUs (AMD EPYC).", "optB88-vdW single point on a slab in our DFT code, with a search for lower electronic states, 2 runs (108 to 112 atoms): 47 to 74 s each on 16 vCPUs (AMD EPYC).", "RPBE single point on a slab in our DFT code, with a search for lower electronic states, 2 runs (108 to 112 atoms): 45 to 61 s each on 16 vCPUs (AMD EPYC).", "searches for saddles and their ends with a learned potential, and not DFT (112 atoms): 15 s on one shared H100.", "rev-vdW-DF2 force constants of an adsorbate by finite differences in our DFT code (112 atoms): 487 s on 16 vCPUs (AMD EPYC)."]}